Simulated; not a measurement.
{"formula": "Pu2VCl8", "space_group": "C2/m", "property": "Bader charges", "method": {"name": "r²SCAN+U+rVV10 (U = 1 eV on V), with Bader's analysis of the density", "program": "our DFT code", "known_error": "In our tests on over 100 crystals, our DFT code's and VASP's mean charges of an element differed by 0.01 e in the median, and by about 0.3 e at most, in perchlorates, where our DFT code's match a calculation with all the electrons."}, "notes": ["Sites are numbered by element in the order of the structure's list, and are given only where an element's atoms differ by 0.05 e or more.", "A Bader charge is not an oxidation state: in a salt it's usually smaller, and in an alloy it also counts how the atoms share the space.", "Our own script averages the atoms' charges, and gives any maximum of the density on a bond between two like atoms of a non-metal or metalloid to those atoms.", "The values leave out spin–orbit coupling.", "The remaining notes are on the crystal's structure and ground state.", "A partly filled 5f shell has several states in r²SCAN, and a calculation can end in one that is up to 0.1 eV per atom above the lowest, with another gap and another ranking of the magnetic orders.", "r²SCAN puts the filled 5f levels of plutonium too high and the empty ones too low, so the real gap may be much wider than r²SCAN's, as it was by 1.5 to 2 eV in our tests of three dioxides.", "r²SCAN+U+rVV10 can choose the wrong magnetic order, or give one to a crystal that really has none."], "caution": "The crystal's structure or ground state is in some doubt; see the notes after the results.", "values": {"mean_charges_e": {"Pu": 2.03, "V": 1.45, "Cl": -0.69}, "charges_of_unlike_sites_e": {"Cl1": -0.65, "Cl2": -0.71, "Cl3": -0.69, "Cl4": -0.71}, "mean_basin_volumes_Å3": {"Pu": 19.4, "V": 11.7, "Cl": 28.0}}, "structure": {"cell": {"a": 19.823, "b": 3.878, "c": 7.22, "beta": 95.34}, "sites": [["Pu", "4i", 0.3448, 0, 0.6719], ["V", "2a", 0, 0, 0], ["Cl", "4i", 0.1034, 0, 0.5337], ["Cl", "4i", 0.126, 0, 0.0329], ["Cl", "4i", 0.2596, 0, 0.3124], ["Cl", "4i", 0.4914, 0, 0.7755]], "relaxed_in": "r²SCAN+U+rVV10 (U = 1 eV on V)", "starting_structure": "a calculated one from the Alexandria database"}, "ground_state": {"method": "r²SCAN+U+rVV10", "program": "our DFT code", "energy_above_hull_meV_per_atom": 44, "magnetic_order": "ferromagnetic", "kind_of_order_is_decided_in_this_method": false}, "notes_on_the_results": {"notes": ["The remaining notes are on the crystal's structure and ground state.", "The ground state's moments on plutonium are the spins alone, without the orbital moments that spin–orbit coupling brings. The real moments on plutonium, and their order, may be quite different, or they may vanish.", "The magnetic order is undecided, since the lowest states are too close to rank with confidence."]}, "run_times": {"this_property": ["Our DFT code, r²SCAN+U+rVV10 single point with Bader charges (11 atoms, 288 k-points, spin-polarised): 3.4 min on 16 vCPUs (Intel Xeon)."]}}